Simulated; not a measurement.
{"step": "Mo(NH3)(CO)6* → Mo(CO)6* + NH3*", "face": "β-Mo₂N(001)", "about": "Part of a network of reactions for the thermal atomic layer deposition of Mo2N on itself. The slab was cut from the crystal at rev-vdW-DF2's lattice (a = 4.244, c = 7.987 Å), and is 10.3 Å thick, with its lowest 67% of atoms held and Mo and N outermost. In rev-vdW-DF2 it had the lowest surface energy of 12 endings with the film's own formula, of 8 low-index faces that aren't polar, each in its smallest cell. In rev-vdW-DF2's tests of this slab with Cl, CO and an adatom, a finer k-mesh than the energies' moved an energy of adsorption by up to 0.03 eV (1.3%), a wider cell (where the site was the same) by 0.01 eV (0.4%), and more held layers by 0.01 eV (0.6%), where the percentages are of those energies' mean size. In rev-vdW-DF2 3.5% of the bulk crystal's phonon modes are imaginary, down to 125i cm⁻¹, so it may distort, though this slab didn't. By that functional's static energies this ending would take up more N wherever the film is stable, so a lone fragment here binds to a face that would probably be partly covered. Vibrations are taken on a rigid slab, so by the reduced mass the stretch of a bond to one of its N, other than H's, can be a quarter or more too low. The film is taken to be this form of the crystal, though it may grow in another, or be amorphous.", "method": "Plane-wave PAW DFT in our DFT code. rev-vdW-DF2 made the structures and vibrations, from starts that learned potentials proposed, and r²SCAN+rVV10, optB88-vdW and RPBE are single points on those structures. optB88-vdW is close kin to rev-vdW-DF2, so their agreement shows little, and RPBE has no dispersion, so it binds large fragments too weakly. A star marks what is adsorbed. Each fragment is alone in its cell on a clean face, where a film that grows is crowded and rough. Energies are electronic, with no zero-point energy unless they say so. The slab is Mo108N54, with its lowest 108 atoms held, in a cell of 1.62 nm² by 30 Å, with a dipole correction. Its k-mesh is 2×2 shifted for structures and 2×2 shifted for energies, which are extrapolated from a Gaussian smearing of 0.2 eV. Each energy had a search for lower electronic states. rev-vdW-DF2's also tested for a magnet, and the other methods have spin only where it found one. Wavenumbers are with the slab held still, so by the reduced mass the stretch of a bond to one of its atoms is too low, by up to about half where that atom is much the lighter. Reactants and products are each at their lowest found, and apart, from runs that aren't among those timed here. For a metal complex that any cycle doses, a whole silane, H2, O2, O3 and N2O, that is only among the forms in which it lands from the gas. Atoms count as bonded within 1.22 times the sum of their covalent radii plus 0.1 Å, and hollows of different stacking aren't told apart.", "search": "The learned potential PET-MAD began 36 scans and 80 guesses with the bonds half made, and refined the lowest. Another learned potential climbed from 32 copies of the lowest tops. DFT tried 4 of the lowest paths, and a lower one may exist. Moves between sites and conformers are taken to be faster than the step. One calculator jumped between all these structures, which is the likely cause of any warning on its trajectory's energy.", "known_errors": ["Against 15 barriers of small molecules on Ru, Rh, Ir and NiAl, derived from measurements (three are those of functionals that match molecular beams, one of them RPBE), the mean absolute error was 0.41 eV (46% of the mean size) in rev-vdW-DF2, 0.50 (55%) in r²SCAN+rVV10, 0.35 (39%) in optB88-vdW and 0.16 (18%) in RPBE. On average rev-vdW-DF2 put the 7 from the gas 0.56 eV (77%) too low, the 5 splittings on the surface 0.29 eV (31%) too low and the 3 recombinations 0.28 eV (22%) too high. In rev-vdW-DF2, 29 differences between them of over 0.2 eV (0.87 on average) were 58% off, and 86% had the right sign. So rev-vdW-DF2 missed our pass mark (0.2 eV and 25%, with differences under 50% off and 85% right in sign). RPBE met it. Trends between faces are barely tested. No measured case had a halogen, a precursor or a large ligand, or was on Mo or a silicide.", "In all 26 whole reactions that were checked against tabulated enthalpies (of metal halides, carbonyls and RuO₄), all four methods put the way from the gaseous precursor to the film too far uphill, by a mean 1.6 to 1.9 eV a molecule (47% to 57% of the mean size). Their spread doesn't show this error, and how it's shared among the steps is unknown.", "A random 162 steps were searched again on PET-MAD alone, about three times as hard and from another seed. In rev-vdW-DF2 its top was over 0.1 eV lower (about 14% of a typical barrier) in 24, and that much higher in 11. Only 10 of the lower ones were converged saddles that lead to the products, and those were at most 0.5 eV lower.", "As a test of the program alone, VASP made r²SCAN+rVV10 single points on the same structures for 1099 steps of smaller fragments without spin. Its barriers differed from our DFT code's by a mean 0.004 eV (0.6% of their mean size), and by at most 0.03."], "outcome": "On the lowest proposed path DFT couldn't converge this step's saddle, so the barrier is only an estimate, which may be too high or too low. The top is no stationary point: DFT relaxed it with its reacting coordinates held where PET-MAD's path was highest, and with springs on any other bond within the adsorbate that was about to part. Its distances from the slab were held too, as a first relaxation slid away from that point or was otherwise unsound. ", "reaction_energy_eV": {"rev-vdW-DF2": -1.93, "r²SCAN+rVV10": -2.0, "optB88-vdW": -2.02, "RPBE": -1.99, "range": "0.09 eV, 5% of their mean size (0.09 eV without RPBE)", "signs": "agree"}, "in_rev-vdW-DF2": {"apart": {"Mo(NH3)(CO)6*": "Mo to 1 Mo; C to 1 Mo and 1 N; O to 1 Mo; C to 2 Mo (×2); O to 2 Mo (×2)", "Mo(CO)6*": "Mo to 1 Mo; C to 2 Mo; O to 2 Mo (×2); O to 1 Mo; C to 3 Mo", "NH3*": "N to 1 Mo"}, "at_the_top": {"bonds_to_the_slab_Å": {"Mo1–Mo(s)": [2.91], "C6–N(s)": [1.46], "C6–Mo(s)": [2.46, 2.5], "O7–Mo(s)": [2.06], "C10–Mo(s)": [2.14, 2.17], "O11–Mo(s)": [2.14, 2.29], "C12–Mo(s)": [2.16, 2.17, 2.65], "O13–Mo(s)": [2.15, 2.24]}, "own_bonds_Å": {"Mo1–C2": 2.0, "C2–O3": 1.16, "Mo1–C4": 2.01, "C4–O5": 1.16, "Mo1–C6": 2.12, "C6–O7": 1.3, "Mo1–C8": 2.05, "C8–O9": 1.15, "Mo1–C10": 2.35, "C10–O11": 1.36, "Mo1–C12": 2.23, "C12–O13": 1.35}, "bader_charge_e": -2.39, "bader_charges_e": {"Mo1": 1.4, "C2": 0.83, "O3": -1.11, "C4": 0.84, "O5": -1.1, "C6": 0.61, "O7": -1.1, "C8": 0.87, "O9": -1.11, "C10": -0.17, "O11": -1.09, "C12": -0.16, "O13": -1.1, "N14": -1.01}, "work_function_eV": {"clean": 4.16, "with_it": 4.76}, "d_band_centre_of_the_bonded_atoms_when_clean_eV": -0.31, "largest_move_of_a_slab_atom_Å": 0.22, "wavenumbers_cm-1": "106i 23 36 46 63 69 73 80 82 89 118 134 145 159 168 181 268 295 315 329 340 360 363 373 389 399 410 421 428 445 453 466 479 484 501 513 527 558 722 993 1030 1043 1207 1609 1610 1936 1947 1992 3342 3459 3469"}}, "notes": ["Whatever has over nine atoms other than H is in a wider cell than the rest. Each energy is taken against its own cell's clean slab."], "doubts": ["Some of these results are doubtful; see the notes after them."], "notes_on_the_results": {"doubts": ["NH3* had the program's warning on its electronic state: density in vacuum."]}, "run_times": ["a search for a fragment's poses with the learned potential PET-MAD (179 atoms): 3,701 s on 16 vCPUs (AMD EPYC).", "a search for a step's saddles with the learned potential PET-MAD (179 atoms): 11,289 s on 16 vCPUs (Intel Xeon).", "rev-vdW-DF2 search for a saddle and its ends in our DFT code, with the learned potential PET-MAD choosing the steps, 3 runs (179 atoms): 2,185 to 16,646 s each on 16 vCPUs (AMD EPYC).", "rev-vdW-DF2 relaxation of a slab in our DFT code (162 atoms): 446 s on 16 vCPUs (Intel Xeon).", "rev-vdW-DF2 single point on a slab in our DFT code, with a search for lower electronic states, 3 runs (162 to 179 atoms): 199 to 755 s each on 16 vCPUs (AMD EPYC, Intel Xeon).", "r²SCAN+rVV10 single point on a slab in our DFT code, with a search for lower electronic states, 2 runs (162 to 179 atoms): 371 to 519 s each on 16 vCPUs (AMD EPYC, Intel Xeon).", "optB88-vdW single point on a slab in our DFT code, with a search for lower electronic states, 2 runs (162 to 179 atoms): 121 to 139 s each on 16 vCPUs (AMD EPYC).", "RPBE single point on a slab in our DFT code, with a search for lower electronic states, 2 runs (162 to 179 atoms): 101 to 199 s each on 16 vCPUs (Intel Xeon).", "searches for saddles and their ends with a learned potential, and not DFT (179 atoms): 24 s on one shared H100.", "rev-vdW-DF2 relaxation of a held top in our DFT code, with the learned potential PET-MAD choosing the steps, 2 runs (179 atoms): 670 to 955 s each on 16 vCPUs (AMD EPYC, Intel Xeon).", "rev-vdW-DF2 force constants of an adsorbate by finite differences in our DFT code, 3 runs (179 atoms): 1,517 to 3,753 s each on 16 vCPUs (AMD EPYC, Intel Xeon)."]}